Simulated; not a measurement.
{"formula": "V3Ni5Sb5", "space_group": "C2", "property": "magnetic ground state among collinear orders", "method": {"name": "r²SCAN", "program": "dft", "known_error": "On insulators without a U in our tests, it told rightly whether a magnet has a net moment or is an antiferromagnet in 124 of 135, missed measured ordered moments by 0.4 μB on average, and gave an order to 9 of 22 that really have none. Its competing phases and elements may have used any of our builds. Put on one zero, their energies agreed within 0.13 meV per atom in nine of ten, but about one magnetic run in fifty ended in another state."}, "notes": ["The values leave out spin–orbit coupling."], "caution": "Some of these results are doubtful; see the notes after them.", "values": {"magnetic_order": "none", "kind_of_order_is_decided_in_this_method": true, "net_moment_μB_per_formula_unit": 0.0}, "structure": {"cell": {"a": 12.741, "b": 5.799, "c": 9.057, "beta": 134.96}, "sites": [["V", "2a", 0, 0, 0], ["V", "4c", 0.1971, 0.9885, 0.7966], ["Ni", "2b", 0, 0.1976, 0.5], ["Ni", "4c", 0.1099, 0.7602, 0.9169], ["Ni", "4c", 0.196, 0.238, 0.2751], ["Sb", "2a", 0, 0.5033, 0], ["Sb", "4c", 0.1146, 0.9821, 0.405], ["Sb", "4c", 0.1763, 0.4878, 0.7775]], "relaxed_in": "r²SCAN", "starting_structure": "a calculated one from the Open Quantum Materials Database"}, "ground_state": {"method": "r²SCAN", "program": "dft", "energy_above_hull_meV_per_atom": 0}, "notes_on_the_results": {"notes": ["No moments survive from a start with parallel spins.", "Without spin–orbit coupling, a narrow gap in r²SCAN of a compound of Sb, Te, Hg or Tl can be too wide as well as too narrow."]}}